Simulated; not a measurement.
{"subject": "A step of wet etching: the Si–Si bond of SiH₂–Si on an edge of a ten-atom cage cut from silicon and capped with H, as on a (100) face, attacked in water by water, helped by H₃PO₄, with 3 further water molecules", "context": "The cluster is a free molecule that stands for one site of silicon, with no lattice to hold it. The etchant is met in hot phosphoric acid. Clusters and etchants are crossed systematically, so this needn't be a workable etch, and one step's rate isn't a film's etch rate.", "cluster_smiles": "[SiH2]1[SiH]2[SiH2][SiH]3[SiH2][SiH]1[SiH2][SiH:2]([SiH2]2)[SiH2:1]3", "etchant_smiles": "[OH2:3].OP(O)(O)=O", "numbered_atoms": "1 is the centre, 2 leaves it, and 3 or an atom like it attacks. Protons on N, O, S and halogens are free to move, so the names are of the starting forms.", "total_charge": 0, "method": {"search": "A learned potential (OrbMol-v2), with a correction for the solvent that we fitted to DFT, searched at random for the complexes, intermediates and saddles, with protons passing directly or by way of the other molecules. It kept only paths on which the named etchant breaks the named bond, though a water may bind the centre too, and which leave the cluster's other bonds whole. So an attack by another of the molecules, on another bond or on a capping group may be faster. Most of that search ran on a quicker network that we taught to copy the potential, which then refined the lowest. All structures are closed shells, so no path by way of radicals, or of the solid's own electrons and holes, was searched.", "structures_and_vibrations": "B3LYP-D4 in PySCF, in a C-PCM continuum of water with SMD's radii (but at least 2 Å for metals), then converged the lowest candidates, followed each saddle downhill to both its ends by relaxations in short steps, and gave the vibrations, by differences of its forces. Its basis is def2-SVP on H to F, and def2-TZVP on heavier atoms without the main groups' f functions, with diffuse functions on N, chalcogens and halogens. Every structure, vibration and energy here is from DFT or beyond. ", "energies": "Final energies are single points by PySCF, in the def2-TZVPD basis with density fitting, in SMD's continuum of water at 25 °C, with SMD18's radii for Br and I and at least 2 Å for each metal. Elements past Kr have def2's scalar-relativistic core potentials, and there is no other relativity, no spin–orbit coupling and no counterpoise correction. The second continuum is C-PCM, with 1.2 times the van der Waals radii (1.32 Å for H, and at least 2.4 Å for metals) and no surface tensions. The values in a vacuum are on the same structures. There most ions with two or more negative charges don't bind their last electrons, which only the basis holds in. CCSD(T) is a composite estimate of its basis limit in a vacuum, with ωB97M-V's solvation energy added: Hartree–Fock in quadruple zeta, MP2's correlation extrapolated from triple and quadruple zeta (both by PySCF), and Psi4's DLPNO-CCSD(T) less its local MP2 in triple zeta, with its normal cut-offs, but for a tight one on pairs and looser ones on triples. The bases are jun-cc-pV(n+d)Z for H, B to F and Al to Cl, cc-pwCVnZ for the d block, and aug-cc-pwCVnZ less its highest diffuse shell for the heavier p block, with core potentials from Cu on. The d block's outer cores and the heavier p block's d shells are correlated, and other cores are frozen. On 14 small reactions of ours, the local approximation was 0.014 eV (0.6% of their mean size) from canonical CCSD(T) on average, and at most 0.04 eV (3%), and bound every complex a little too weakly.", "charges_and_bond_orders": "Charges, Wiberg's bond orders (both in intrinsic atomic orbitals) and frontier levels are ωB97M-V's in SMD. Atoms are numbered by their lines in that point's own structure, and angles are in degrees.", "free_energies": "A free energy adds to each method's energy the zero-point and thermal terms of a rigid rotor and harmonic oscillator, with Grimme's free-rotor entropy for soft modes, at 1 mol/L. Each state is the lowest arrangement that was found for it, with no symmetry number or entropy of conformers, so values are for one bond. Changes of conformer and of hydrogen bonds, the moves of protons away from an intermediate's centre or within the reactants' and products' complexes, and a metal's uptake of water are all taken to be fast.", "barriers_and_rates": "The barrier is the largest rise in free energy along the path, from the separate reactants, their complex, or any intermediate that is reached before that rise's top. B3LYP-D4, with estimated thermal terms, judges which minima off the path are so reached. But where such a minimum seemed deep enough to raise the barrier, and its way in lay within about 30 kJ/mol of that top, ωB97M-V at 25 °C settles it for all methods. Every method's barrier is along the path that is lowest by ωB97M-V, which needn't be its own lowest. Rates are Eyring's, with no tunnelling or recrossing. The continuum is that of pure water at 25 °C at every temperature, which is a rough stand-in for a hot or concentrated bath, and its own entropy is counted in the energy. Bringing molecules together costs a gas's entropy here, so a barrier from the separate reactants probably grows too fast with temperature, by roughly 15 kJ/mol in 100 K, and these rates give no reliable activation energy."}, "known_errors": "These calculations missed their check against measurements, in every method. On 31 measured rates of molecules in water, ωB97M-V's barriers are 13 kJ/mol (17%) off on average, which is over a hundredfold in rate. It orders 49 of 53 clearly different pairs of molecules' rates rightly, but its differences are about as far off as the measured ones are large. Against 19 etch rates of Si, Ge and their compounds, each taken as one site's barrier, it's 27 kJ/mol (30%) off, and orders only 16 of 21 clear pairs rightly, so it doesn't predict selectivities. Its 22 activation energies are 30 kJ/mol (51%) too low on average. No molecule tested an oxidation, fluoride's attack on Si, or any bond of Si or Ge but Si–O, and nothing tested HfO₂, ZrO₂, a low-k film or any III–V compound but AlN. For Si–Si and Si–H bonds, ωB97M-V's barriers are 4 kJ/mol (5%) off on average against five etch rates of silicon, in baths with no oxidant. Water's own path also runs in such a bath, so a barrier above water's doesn't mean that this etchant slows the step. In our own tests, three new searches in place of the one, with an earlier and less thorough way of following them up, moved 102 barriers by 4 kJ/mol (6%) on average, 13 of them by over 10, and by at most 26. Converging and vibrating the structures again in a triple-zeta basis on every atom moved 21 smaller cases' barriers by 1.2 kJ/mol (1.4%) on average, and by at most 4. The forces leave out the grid's response. Adding it, on a finer grid, moved 34 structures' free energies by 0.3 kJ/mol on average (0.4% of a typical barrier), and by at most 3.", "separate_reactants": {"about": "The zero of every level is the cluster alone at 1 mol/L, and the etchant together with its waters at 1 mol/L, each in the continuum.", "cluster": {"centre": "Si10", "centre's_charge": 0.24, "centre's_neighbours": [{"atoms": "Si10–Si8", "group": "SiH(Si)(Si), which leaves", "length_ang": 2.347, "bond_order": 0.99, "charge": 0.03}, {"atoms": "Si10–Si4", "group": "SiH(Si)(Si)", "length_ang": 2.348, "bond_order": 0.99, "charge": 0.03, "angle_from_the_leaving_atom": 110}, {"atoms": "Si10–H25", "group": "H", "length_ang": 1.49, "bond_order": 0.96, "charge": -0.1, "angle_from_the_leaving_atom": 110}, {"atoms": "Si10–H26", "group": "H", "length_ang": 1.49, "bond_order": 0.96, "charge": -0.1, "angle_from_the_leaving_atom": 110}], "highest_filled_eV": -9.508, "lowest_empty_eV": 0.382}, "etchant_with_its_waters": {"molecules": "H₃PO₄ + 4 H₂O", "highest_filled_eV": -11.133}}, "mechanism": "direct: no adduct of the new group was found to lie on the path", "lowest_path_found": [{"point": "the reactants' complex", "molecules": "Si₁₀H₁₆ + H₃PO₄ + 4 H₂O", "free_energy_at_25_C_kJ_per_mol": {"PBE0-D3(BJ)": 33.1, "r²SCAN-D4": 36.6, "ωB97M-V in C-PCM": 45.1}, "energy_without_thermal_terms_by_ωB97M-V_kJ_per_mol": -26.8, "centre": "Si10", "centre's_charge": 0.24, "centre's_neighbours": [{"atoms": "Si10–Si8", "group": "SiH(Si)(Si), which leaves", "length_ang": 2.347, "bond_order": 0.99, "charge": 0.03}, {"atoms": "Si10–Si4", "group": "SiH(Si)(Si)", "length_ang": 2.347, "bond_order": 0.99, "charge": 0.03, "angle_from_the_leaving_atom": 110}, {"atoms": "Si10–H34", "group": "H", "length_ang": 1.49, "bond_order": 0.96, "charge": -0.1, "angle_from_the_leaving_atom": 110}, {"atoms": "Si10–H35", "group": "H", "length_ang": 1.49, "bond_order": 0.96, "charge": -0.1, "angle_from_the_leaving_atom": 110}]}, {"point": "saddle 1", "what": "Between the two ends of its descents, Si10–O11 forms, Si10–Si8 breaks, H37 moves from O11 to O16 and H40 moves from O15 to O17.", "unstable_mode_per_cm": "42i", "that_mode_mostly_changes": ["Si8–Si10", "O11–H37", "O15–H40"], "free_energy_at_25_C_kJ_per_mol": {"PBE0-D3(BJ)": 125.0, "r²SCAN-D4": 125.7, "ωB97M-V in C-PCM": 146.3}, "energy_without_thermal_terms_by_ωB97M-V_kJ_per_mol": 73.9, "centre": "Si10", "centre's_charge": 0.68, "centre's_neighbours": [{"atoms": "Si10–Si8", "group": "SiH(Si)(Si), which leaves", "length_ang": 2.873, "bond_order": 0.45, "charge": -0.28}, {"atoms": "Si10–Si4", "group": "SiH(Si)(Si)", "length_ang": 2.338, "bond_order": 0.97, "charge": 0.01, "angle_from_the_leaving_atom": 88}, {"atoms": "Si10–O11", "group": "OH", "length_ang": 1.791, "bond_order": 0.5, "charge": -0.86, "hydrogen_bonds_accepted": 1, "angle_from_the_leaving_atom": 175}, {"atoms": "Si10–H34", "group": "H", "length_ang": 1.483, "bond_order": 0.91, "charge": -0.15, "angle_from_the_leaving_atom": 78}, {"atoms": "Si10–H35", "group": "H", "length_ang": 1.482, "bond_order": 0.9, "charge": -0.17, "angle_from_the_leaving_atom": 82}], "other_changing_bonds": [{"atoms": "O11–H37", "length_ang": 1.431, "bond_order": 0.24}, {"atoms": "O15–H40", "length_ang": 1.411, "bond_order": 0.25}, {"atoms": "O16–H37", "length_ang": 1.062, "bond_order": 0.59}, {"atoms": "O17–H40", "length_ang": 1.063, "bond_order": 0.58}]}, {"point": "intermediate 1", "what": "an intermediate with the bond broken and a new group on the centre", "molecules": "Si₁₀H₁₇O⁻ + H₄PO₄⁺ + 3 H₂O", "free_energy_at_25_C_kJ_per_mol": {"PBE0-D3(BJ)": 112.1, "r²SCAN-D4": 106.1, "ωB97M-V in C-PCM": 123.9}, "energy_without_thermal_terms_by_ωB97M-V_kJ_per_mol": 64.1, "centre": "Si10", "centre's_charge": 0.85, "centre's_neighbours": [{"atoms": "Si10–Si8", "group": "SiH(Si)(Si), which leaves", "length_ang": 4.072, "bond_order": 0, "charge": -0.37}, {"atoms": "Si10–Si4", "group": "SiH(Si)(Si)", "length_ang": 2.353, "bond_order": 0.96, "charge": -0.02, "angle_from_the_leaving_atom": 80}, {"atoms": "Si10–O11", "group": "OH", "length_ang": 1.682, "bond_order": 0.7, "charge": -0.85, "hydrogen_bonds_accepted": 2, "angle_from_the_leaving_atom": 47}, {"atoms": "Si10–H34", "group": "H", "length_ang": 1.484, "bond_order": 0.94, "charge": -0.14, "angle_from_the_leaving_atom": 150}, {"atoms": "Si10–H35", "group": "H", "length_ang": 1.487, "bond_order": 0.92, "charge": -0.16, "angle_from_the_leaving_atom": 91}]}, {"point": "saddle 2", "what": "Between the two ends of its descents, H37 moves from O11 to Si8 and H43 moves from O16 to O11.", "unstable_mode_per_cm": "774i", "that_mode_mostly_changes": ["O11–H37", "Si8–H37"], "free_energy_at_25_C_kJ_per_mol": {"PBE0-D3(BJ)": 119.6, "r²SCAN-D4": 109.1, "ωB97M-V in C-PCM": 134.8}, "energy_without_thermal_terms_by_ωB97M-V_kJ_per_mol": 80.2, "centre": "Si10", "centre's_charge": 0.86, "centre's_neighbours": [{"atoms": "Si10–Si8", "group": "SiH(Si)(Si), which leaves", "length_ang": 4.156, "bond_order": 0, "charge": -0.23}, {"atoms": "Si10–Si4", "group": "SiH(Si)(Si)", "length_ang": 2.353, "bond_order": 0.95, "charge": -0.03, "angle_from_the_leaving_atom": 80}, {"atoms": "Si10–O11", "group": "OH", "length_ang": 1.664, "bond_order": 0.74, "charge": -0.89, "hydrogen_bonds_accepted": 2, "angle_from_the_leaving_atom": 40}, {"atoms": "Si10–H34", "group": "H", "length_ang": 1.489, "bond_order": 0.91, "charge": -0.17, "angle_from_the_leaving_atom": 101}, {"atoms": "Si10–H35", "group": "H", "length_ang": 1.488, "bond_order": 0.93, "charge": -0.15, "angle_from_the_leaving_atom": 144}], "other_changing_bonds": [{"atoms": "Si8–H37", "length_ang": 1.876, "bond_order": 0.48}, {"atoms": "O11–H37", "length_ang": 1.208, "bond_order": 0.42}, {"atoms": "O11–H43", "length_ang": 1.556, "bond_order": 0.17}, {"atoms": "O16–H43", "length_ang": 1.023, "bond_order": 0.66}]}, {"point": "the products' complex", "molecules": "Si₁₀H₁₈O + H₃PO₄ + 3 H₂O", "free_energy_at_25_C_kJ_per_mol": {"PBE0-D3(BJ)": -1.3, "r²SCAN-D4": -12.6, "ωB97M-V in C-PCM": -10.3}, "energy_without_thermal_terms_by_ωB97M-V_kJ_per_mol": -69.7, "centre": "Si10", "centre's_charge": 0.88, "centre's_neighbours": [{"atoms": "Si10–Si8", "group": "SiH₂(Si)(Si), which leaves", "length_ang": 4.393, "bond_order": 0, "charge": 0.22}, {"atoms": "Si10–Si4", "group": "SiH(Si)(Si)", "length_ang": 2.353, "bond_order": 0.95, "charge": -0.03}, {"atoms": "Si10–O18", "group": "OH", "length_ang": 1.667, "bond_order": 0.74, "charge": -0.87, "hydrogen_bonds_accepted": 2}, {"atoms": "Si10–H34", "group": "H", "length_ang": 1.485, "bond_order": 0.93, "charge": -0.14}, {"atoms": "Si10–H35", "group": "H", "length_ang": 1.485, "bond_order": 0.91, "charge": -0.17}]}], "barrier": {"at_25_C_kJ_per_mol": {"ωB97M-V": 128.3, "PBE0-D3(BJ)": 125.0, "r²SCAN-D4": 125.7, "LC-ωPBE-D3(BJ)": 139.9, "ωB97M-V in C-PCM": 146.3}, "range_over_the_methods_kJ_per_mol": 21.3, "that_range_as_percent_of_ωB97M-V's_barrier": 17, "by_ωB97M-V_it_runs": "from the separate reactants to saddle 1", "its_parts_by_ωB97M-V_kJ_per_mol": {"energy_in_a_vacuum": 81.6, "the_continuum": -7.7, "zero_point_energy": -3.4, "thermal_enthalpy": 0.3, "minus_T_times_entropy": 57.5}, "the_same_rise_by_the_structures'_B3LYP-D4_kJ_per_mol": 152.5}, "rates": [{"celsius": 25, "barrier_by_ωB97M-V_kJ_per_mol": 128.3, "log10_of_the_rate_per_second_with_1_mol_per_L_of_etchant": {"ωB97M-V": -9.7, "PBE0-D3(BJ)": -9.1, "r²SCAN-D4": -9.2, "LC-ωPBE-D3(BJ)": -11.7, "ωB97M-V in C-PCM": -12.8}, "log10_of_the_dilute_rate_constant_from_the_separate_reactants_by_ωB97M-V_L_per_mol_s": -9.7}, {"celsius": 80, "barrier_by_ωB97M-V_kJ_per_mol": 139.6, "log10_of_the_rate_per_second_with_1_mol_per_L_of_etchant": {"ωB97M-V": -7.8, "PBE0-D3(BJ)": -7.3, "r²SCAN-D4": -7.4, "LC-ωPBE-D3(BJ)": -9.5, "ωB97M-V in C-PCM": -10.4}}, {"celsius": 160, "barrier_by_ωB97M-V_kJ_per_mol": 156.3, "log10_of_the_rate_per_second_with_1_mol_per_L_of_etchant": {"ωB97M-V": -5.9, "PBE0-D3(BJ)": -5.5, "r²SCAN-D4": -5.5, "LC-ωPBE-D3(BJ)": -7.4, "ωB97M-V in C-PCM": -8.0}}], "another_path": {"mechanism": "direct: no adduct of the new group was found to lie on the path", "points": ["the reactants' complex", {"point": "saddle 3", "what": "Between the two ends of its descents, Si10–O11 forms, Si10–Si8 breaks, H37 moves from O11 to O16, H40 moves from O15 to O17 and H41 moves from O17 to Si8.", "unstable_mode_per_cm": "228i", "that_mode_mostly_changes": ["Si8–H41", "O17–H41"], "free_energy_at_25_C_kJ_per_mol": {"ωB97M-V": 130.4, "PBE0-D3(BJ)": 133.3, "r²SCAN-D4": 129.6, "ωB97M-V in C-PCM": 138.8}, "energy_without_thermal_terms_by_ωB97M-V_kJ_per_mol": 83.4, "centre": "Si10", "centre's_charge": 0.83, "centre's_neighbours": [{"atoms": "Si10–Si8", "group": "SiH(Si)(Si), which leaves", "length_ang": 3.598, "bond_order": 0.07, "charge": -0.33}, {"atoms": "Si10–Si4", "group": "SiH(Si)(Si)", "length_ang": 2.351, "bond_order": 0.97, "charge": 0.01, "angle_from_the_leaving_atom": 83}, {"atoms": "Si10–O11", "group": "OH", "length_ang": 1.704, "bond_order": 0.68, "charge": -0.85, "hydrogen_bonds_accepted": 1, "angle_from_the_leaving_atom": 172}, {"atoms": "Si10–H34", "group": "H", "length_ang": 1.485, "bond_order": 0.91, "charge": -0.16, "angle_from_the_leaving_atom": 78}, {"atoms": "Si10–H35", "group": "H", "length_ang": 1.473, "bond_order": 0.91, "charge": -0.16, "angle_from_the_leaving_atom": 66}], "other_changing_bonds": [{"atoms": "Si8–H41", "length_ang": 2.025, "bond_order": 0.33}, {"atoms": "O15–H40", "length_ang": 1.436, "bond_order": 0.23}, {"atoms": "O17–H40", "length_ang": 1.053, "bond_order": 0.6}, {"atoms": "O17–H41", "length_ang": 1.112, "bond_order": 0.54}]}, "the products' complex"], "barrier_at_25_C_kJ_per_mol": {"ωB97M-V": 130.4, "PBE0-D3(BJ)": 133.3, "r²SCAN-D4": 129.6, "LC-ωPBE-D3(BJ)": 139.9, "ωB97M-V in C-PCM": 138.8}}, "net_reaction": {"about": "That bond's reaction with the neutral reagent, between separate molecules in the continuum with no explicit water, each at 1 mol/L but for water, which is pure. Against eight measured equilibria, ωB97M-V's net reactions are 28 kJ/mol (109%) too favourable for the four in which HF replaces a borate's OH, and 6 (47%) off on average for the rest.", "smiles": "O + [SiH2]1[SiH]2[SiH2][SiH]3[SiH2][SiH]1[SiH2][SiH]([SiH2]2)[SiH2]3 >> O[SiH2][SiH]1[SiH2][SiH]2[SiH2][SiH2][SiH2][SiH]([SiH2]1)[SiH2]2", "free_energy_at_25_C_kJ_per_mol": {"ωB97M-V": -30.1, "PBE0-D3(BJ)": -11.1, "r²SCAN-D4": -24.7, "CCSD(T)": -21.5, "ωB97M-V in C-PCM": -32.1}, "energy_without_thermal_terms_by_ωB97M-V_kJ_per_mol": -50.3}, "other_saddles_or_held_points": {"about": "These are the structures' own B3LYP-D4 energies, with no thermal terms, above the reactants' complex. None is on the paths above.", "list": [{"between": ["intermediate 1", "an intermediate with the bond broken and a new group on the centre"], "is_a_saddle": true, "energy_kJ_per_mol": 131.1, "changing_bonds_ang": ["Si–O 1.74", "O–H 1.11", "O–H 1.32"]}, {"between": ["the reactants' complex", "an adduct"], "is_a_saddle": true, "energy_kJ_per_mol": 133.7, "changing_bonds_ang": ["Si–Si 2.48", "Si–O 1.81", "O–H 1.42", "O–H 1.06"]}, {"between": ["intermediate 1", "an adduct"], "is_a_saddle": true, "energy_kJ_per_mol": 136.0, "changing_bonds_ang": ["Si–Si 2.86", "O–H 1.15", "O–H 1.26"]}, {"between": ["the reactants' complex", "an intermediate with the bond broken and a new group on the centre"], "is_a_saddle": true, "energy_kJ_per_mol": 138.4, "changing_bonds_ang": ["Si–Si 2.70"]}]}, "starts_in_the_search": 8529, "series": ["A bond on an edge of a ten-atom cage cut from silicon and capped with H, as on a (100) face, in which what changes is the centre's groups", "Si–Si bonds of a centre with H in cages cut from silicon, in which what changes is the site", "MH₂–M′ in a ten-atom cage, as on a (100) face, in which what changes is the elements", "SiH₂–Si on an edge of a ten-atom cage cut from silicon and capped with H, as on a (100) face with each etchant"], "structures_ang": {"the separate cluster": ["Si 2.608 -0.470 -0.555", "Si 1.339 -1.629 1.045", "Si -0.480 -2.666 -0.016", "Si -1.821 -1.046 -1.058", "Si -0.543 0.114 -2.649", "Si 1.279 1.159 -1.601", "Si 0.479 2.664 0.014", "Si -0.793 1.516 1.619", "Si 0.545 -0.113 2.651", "Si -2.605 0.468 0.556", "H 3.126 -1.426 -1.574", "H 3.776 0.179 0.103", "H 2.189 -2.660 1.708", "H -1.287 -3.418 0.986", "H 0.016 -3.638 -1.030", "H -2.979 -1.706 -1.727", "H -0.052 -0.833 -3.688", "H -1.392 1.138 -3.322", "H 2.089 1.896 -2.615", "H -0.364 3.701 -0.643", "H 1.624 3.352 0.674", "H -1.299 2.478 2.642", "H -0.253 -0.840 3.678", "H 1.694 0.539 3.339", "H -3.433 -0.253 1.562", "H -3.466 1.494 -0.097"], "the reactants' complex": ["Si -1.888 0.496 -0.110", "Si -1.383 -0.571 1.918", "Si 0.885 -0.338 2.477", "Si 1.450 1.939 2.572", "Si 0.985 2.944 0.503", "Si -1.304 2.765 0.017", "Si -2.551 3.793 1.719", "Si -2.105 2.740 3.769", "Si -2.645 0.460 3.611", "Si 0.179 2.974 4.252", "O 0.202 -0.811 -3.689", "O 0.834 -4.390 -2.300", "P -0.331 -3.676 -1.510", "O 0.337 -2.750 -0.425", "O -1.107 -2.756 -2.525", "O -1.242 -4.664 -0.898", "O 2.934 -2.896 -2.815", "O 1.766 -0.819 -1.480", "O 2.059 -1.944 -5.271", "H -1.173 -0.134 -1.246", "H -3.352 0.376 -0.366", "H -1.754 -2.013 1.851", "H 1.118 -0.956 3.814", "H 1.763 -1.032 1.499", "H 2.903 2.082 2.881", "H 1.397 4.375 0.524", "H 1.774 2.261 -0.564", "H -1.591 3.431 -1.288", "H -2.199 5.238 1.808", "H -4.004 3.697 1.403", "H -2.916 3.376 4.848", "H -2.376 -0.205 4.917", "H -4.099 0.313 3.320", "H 0.530 4.419 4.339", "H 0.488 2.350 5.569", "H 0.815 -1.171 -4.386", "H -0.337 -0.123 -4.108", "H 1.658 -3.841 -2.500", "H 0.884 -1.973 -0.763", "H -0.599 -2.009 -2.981", "H 2.770 -2.099 -2.258", "H 3.803 -3.242 -2.561", "H 1.207 -0.556 -2.251", "H 1.997 -0.010 -1.000", "H 1.727 -2.672 -5.819", "H 2.488 -2.379 -4.498"], "saddle 1": ["Si -1.878 2.710 3.435", "Si 0.380 2.262 3.893", "Si 1.617 2.915 2.011", "Si 1.020 1.719 0.075", "Si -1.305 1.887 -0.218", "Si -2.593 1.343 1.666", "Si -2.184 -0.891 2.247", "Si 0.159 -1.131 2.179", "Si 0.699 -0.042 4.198", "Si 2.048 -0.380 0.149", "O 3.332 0.015 -1.035", "O 1.970 -2.005 -3.711", "P 1.455 -0.538 -3.867", "O 1.265 -0.209 -5.404", "O 0.133 -0.301 -3.208", "O 2.616 0.371 -3.395", "O -1.065 -1.823 -1.667", "O 0.185 -3.828 -3.373", "O -3.521 -1.250 -1.552", "H -2.708 2.440 4.646", "H -2.062 4.151 3.097", "H 0.814 3.076 5.070", "H 1.408 4.370 1.751", "H 3.075 2.733 2.271", "H 1.609 2.501 -1.061", "H -1.552 3.321 -0.562", "H -1.753 1.095 -1.395", "H -4.027 1.636 1.361", "H -2.881 -1.177 3.542", "H -2.876 -1.756 1.240", "H 0.343 -2.584 2.585", "H -0.047 -0.458 5.428", "H 2.146 -0.226 4.539", "H 2.938 -0.713 1.287", "H 1.465 -1.551 -0.549", "H 4.099 -0.581 -1.019", "H 2.948 0.226 -2.397", "H 1.267 -2.741 -3.600", "H 2.060 -0.305 -5.958", "H -0.547 -1.156 -2.313", "H -0.667 -1.754 -0.779", "H -2.074 -1.565 -1.604", "H -0.390 -3.453 -2.679", "H 0.551 -4.643 -2.992", "H -3.829 -1.414 -0.644", "H -3.641 -0.294 -1.686"], "intermediate 1": ["Si -3.570 2.044 1.975", "Si -1.971 2.181 0.265", "Si 0.175 2.137 1.227", "Si 0.546 0.623 2.996", "Si -1.360 0.085 4.263", "Si -3.342 -0.045 3.019", "Si -3.287 -1.800 1.456", "Si -1.553 -1.572 -0.123", "Si -2.351 0.369 -1.179", "Si 1.701 -1.309 2.311", "O 1.513 -1.622 0.669", "O 3.622 -0.271 -3.540", "P 2.572 -0.897 -2.610", "O 2.592 -2.414 -2.839", "O 1.139 -0.390 -2.940", "O 2.947 -0.525 -1.150", "O 2.132 -3.847 -0.850", "O 3.265 2.114 -4.207", "O 0.900 2.191 -2.772", "H -3.410 3.140 2.974", "H -4.933 2.187 1.385", "H -2.093 3.504 -0.422", "H 1.206 1.894 0.174", "H 0.457 3.497 1.774", "H 1.488 1.311 3.933", "H -1.519 1.139 5.308", "H -1.092 -1.195 4.980", "H -4.459 -0.226 3.997", "H -4.678 -1.880 0.902", "H -3.140 -3.047 2.274", "H -2.026 -2.624 -1.112", "H -3.809 0.428 -1.526", "H -1.646 0.666 -2.462", "H 3.163 -1.132 2.499", "H 1.264 -2.499 3.088", "H 3.490 0.732 -3.847", "H 1.900 -3.174 -0.166", "H 3.134 2.215 -5.164", "H 2.364 -0.925 -0.407", "H 0.982 0.611 -2.848", "H 2.380 -3.051 -2.015", "H 1.332 -4.387 -0.964", "H 0.514 -1.591 0.369", "H 2.394 2.320 -3.793", "H 0.036 2.545 -3.041", "H 1.031 2.490 -1.857"], "saddle 2": ["Si -4.946 -0.408 -1.303", "Si -3.623 -2.137 -2.176", "Si -2.161 -1.162 -3.728", "Si -0.891 0.647 -2.921", "Si -1.990 2.019 -1.350", "Si -3.593 0.979 0.019", "Si -2.620 -0.340 1.698", "Si -1.056 -1.807 0.739", "Si -2.463 -3.258 -0.469", "Si 1.257 0.021 -2.191", "O 1.296 -0.302 -0.559", "O 0.332 1.904 3.371", "P 1.612 1.377 2.608", "O 1.912 -0.060 2.883", "O 2.658 2.400 3.155", "O 1.437 1.680 1.085", "O 5.048 2.219 2.105", "O 5.269 -0.137 0.645", "O 3.055 -1.347 0.982", "H -6.048 -0.970 -0.469", "H -5.579 0.365 -2.410", "H -4.495 -3.088 -2.931", "H -2.971 -0.662 -4.877", "H -1.224 -2.185 -4.276", "H -0.632 1.514 -4.113", "H -2.690 3.088 -2.121", "H -0.966 2.701 -0.509", "H -4.431 2.069 0.607", "H -3.735 -0.958 2.480", "H -1.968 0.603 2.663", "H -0.645 -2.672 1.910", "H -3.493 -3.959 0.360", "H -1.681 -4.346 -1.132", "H 1.744 -1.159 -2.958", "H 2.192 1.149 -2.449", "H 6.036 -0.627 0.981", "H 0.351 -0.908 -0.115", "H -0.490 1.405 3.189", "H 2.645 -0.913 1.812", "H 3.585 2.336 2.758", "H 5.221 2.980 1.524", "H 5.735 2.267 2.790", "H 1.360 0.888 0.442", "H 5.236 0.698 1.170", "H 2.436 -1.013 0.240", "H 3.972 -0.889 0.843"], "the products' complex": ["Si -1.273 -2.099 3.857", "Si -1.236 -0.009 2.787", "Si -2.378 -0.168 0.739", "Si -1.881 -2.017 -0.632", "Si -1.474 -3.992 0.577", "Si -0.176 -3.674 2.507", "Si 2.039 -3.010 2.082", "Si 2.271 -0.786 1.359", "Si 1.008 0.670 2.691", "Si -0.148 -1.700 -2.192", "O 2.744 4.324 0.857", "O 0.571 1.862 -0.917", "P 0.229 3.226 -1.419", "O 1.052 3.601 -2.711", "O -1.296 3.421 -1.733", "O 0.495 4.388 -0.414", "O -2.215 1.454 -3.163", "O 0.049 -0.091 -2.580", "O 1.226 1.620 -4.399", "H -0.604 -1.996 5.184", "H -2.678 -2.540 4.085", "H -1.986 0.978 3.621", "H -3.820 -0.310 1.098", "H -2.244 1.091 -0.038", "H -3.117 -2.241 -1.443", "H -0.820 -4.982 -0.324", "H -2.777 -4.574 1.008", "H -0.116 -4.983 3.224", "H 2.795 -3.155 3.358", "H 2.657 -3.932 1.089", "H 1.808 -0.670 -0.045", "H 1.539 0.624 4.083", "H 1.130 2.072 2.209", "H -0.524 -2.363 -3.467", "H 1.126 -2.296 -1.719", "H 0.807 0.884 -3.894", "H 3.712 -0.409 1.395", "H 2.738 3.567 1.466", "H 1.130 2.851 -3.395", "H -1.707 2.668 -2.284", "H -1.482 0.807 -3.049", "H 3.495 4.159 0.263", "H 0.272 0.581 -1.867", "H -2.988 1.033 -2.754", "H 1.392 4.358 0.068", "H 0.657 1.756 -5.172"], "saddle 3": ["Si -1.880 2.625 3.472", "Si 0.251 1.694 3.775", "Si 1.482 2.469 1.937", "Si 0.772 1.303 0.026", "Si -1.551 1.569 -0.240", "Si -2.897 1.495 1.688", "Si -3.141 -0.747 2.334", "Si -1.012 -1.698 2.051", "Si 0.093 -0.654 3.861", "Si 1.940 -0.726 0.239", "O 3.272 -0.433 -0.783", "O 1.209 -2.247 -4.214", "P 1.165 -0.796 -3.642", "O 0.738 0.049 -4.883", "O 0.272 -0.645 -2.453", "O 2.630 -0.322 -3.321", "O -1.050 -2.200 -1.031", "O 0.677 -4.114 -2.517", "O 0.433 2.547 -4.239", "H -2.720 2.461 4.693", "H -1.767 4.089 3.209", "H 0.854 2.216 5.039", "H 1.278 3.940 1.792", "H 2.944 2.244 2.132", "H 1.390 1.961 -1.166", "H -1.673 2.931 -0.844", "H -2.091 0.613 -1.243", "H -4.192 2.156 1.341", "H -3.765 -0.774 3.695", "H -4.146 -1.376 1.420", "H -1.181 -3.063 2.686", "H -0.601 -0.935 5.159", "H 1.480 -1.176 4.051", "H 2.473 -0.881 1.617", "H 1.369 -2.016 -0.185", "H 4.064 -0.981 -0.658", "H 2.915 -0.376 -2.353", "H 1.026 -2.994 -3.537", "H 0.610 1.037 -4.673", "H -0.517 -1.536 -1.650", "H -0.927 -1.934 0.042", "H -1.998 -2.113 -1.240", "H 0.067 -3.714 -1.869", "H 1.457 -4.373 -2.000", "H 0.756 2.639 -3.326", "H -0.506 2.790 -4.193"]}, "run_times": ["search by a learned potential (OrbMol-v2) plus a model of solvation (46 atoms): 1,054 s on 32 vCPUs (Intel Xeon).", "convergence of saddles, with the descents to their ends, by B3LYP-D4 in C-PCM water, in PySCF, 10 runs (46 atoms): 4,125 to 10,993 s each on 32 vCPUs (AMD EPYC, Intel Xeon).", "relaxation of the lowest candidates by B3LYP-D4 in C-PCM water, in PySCF, 4 runs (46 atoms): 499 to 2,879 s each on 32 vCPUs (AMD EPYC).", "vibrations by B3LYP-D4 in C-PCM water, in PySCF, 26 runs (26 to 46 atoms): 543 to 2,802 s each on 32 vCPUs (AMD EPYC, Intel Xeon).", "def2-TZVPD single points in PySCF, in four functionals in SMD water, and in ωB97M-V also in C-PCM and a vacuum, 12 runs (46 atoms): 1,434 to 2,540 s each on 16 vCPUs (AMD EPYC, Intel Xeon).", "search by a learned potential (OrbMol-v2) plus a model of solvation, 3 runs (20 to 29 atoms): 37 to 636 s each on 16 vCPUs (AMD EPYC, Intel Xeon).", "relaxation of the lowest candidates by B3LYP-D4 in C-PCM water, in PySCF, 2 runs (26 to 29 atoms): 52 to 811 s each on 16 vCPUs (AMD EPYC).", "relaxation of the lowest candidates by B3LYP-D4 in C-PCM water, in PySCF (20 atoms): 182 s on 8 vCPUs (AMD EPYC).", "vibrations by B3LYP-D4 in C-PCM water, in PySCF (20 atoms): 343 s on 16 vCPUs (AMD EPYC).", "search by a learned potential (OrbMol-v2) plus a model of solvation (3 atoms): 10 s on 4 vCPUs (AMD EPYC).", "relaxation of the lowest candidates by B3LYP-D4 in C-PCM water, in PySCF (3 atoms): 17 s on 4 vCPUs (AMD EPYC).", "vibrations by B3LYP-D4 in C-PCM water, in PySCF (3 atoms): 7 s on 4 vCPUs (AMD EPYC).", "def2-TZVPD single points in PySCF, in four functionals in SMD water, and in ωB97M-V also in C-PCM and a vacuum, 3 runs (3 to 26 atoms): 18 to 874 s each on 4 vCPUs (AMD EPYC, Intel Xeon).", "def2-TZVPD single points in PySCF, in four functionals in SMD water, and in ωB97M-V also in C-PCM and a vacuum (29 atoms): 699 s on 8 vCPUs (AMD EPYC)."]}